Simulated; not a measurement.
{"formula": "Ba3Zn3(TeO6)(PO4)2", "space_group": "P321", "property": "Seebeck coefficient against doping and temperature", "of": {"carriers": "electrons"}, "method": {"name": "Boltzmann equation at a constant relaxation time, on HSE06's bands with spin–orbit coupling, as our own script fitted them to its levels and r²SCAN's", "program": "The DFT code and BoltzTraP2 26.3.1"}, "notes": ["BoltzTraP2 interpolated the bands from 42 k-points that symmetry leaves distinct, and misses further points near the edges by about 3 meV.", "Each mass is that of one parabolic band with as many electrons and the same conductivity or Seebeck coefficient.", "The values without an axis are for grains of all orientations side by side.", "While one sign of carrier conducts, the coefficient depends on how the relaxation time changes with energy, and not on its length. The second set of values has scattering in proportion to the density of states, which in doped crystals missed measurements by more, nearly always falling short, and sometimes had the wrong sign.", "The highest power factor is sought among the dopings of 10¹⁷ to 10²¹ per cm³ that give the coefficient the carriers' own sign, and leave the Fermi level within 0.5 eV of the gap.", "Doping only moves the Fermi level in the static crystal's bands, which is crude at 10²¹ per cm³. Phonon drag and polarons are left out, and whether the crystal can be so doped or so heated isn't calculated.", "The remaining notes are on the crystal's structure and ground state.", "The gap in r²SCAN is typically 20 to 30% too narrow, by our tests."], "caution": "Some of these results are doubtful; see the notes after them.", "values": {"net_doping_per_cm3": [1e+18, 1e+19, 1e+20, 1e+21], "seebeck_coefficient_microvolt_per_K": {"300 K": [-405, -215, -70, null], "600 K": [-497, -301, -127, null], "900 K": [-550, -353, -169, null]}, "seebeck_coefficient_with_scattering_by_density_of_states_microvolt_per_K": {"300 K": [-354, -169, -42, null], "600 K": [-444, -250, -83, null], "900 K": [-494, -298, -117, null]}, "seebeck_coefficient_by_axis_microvolt_per_K": {"a": {"300 K": [-405, -214, -70, null], "600 K": [-496, -300, -126, null], "900 K": [-549, -352, -167, null]}, "c": {"300 K": [-406, -215, -71, null], "600 K": [-498, -302, -128, null], "900 K": [-553, -356, -173, null]}}, "conductivity_over_relaxation_time_1e18_per_ohm_m_s": {"300 K": [0.054, 0.53, 5.0, null], "600 K": [0.051, 0.51, 4.8, null], "900 K": [0.048, 0.47, 4.5, null]}, "conductivity_over_relaxation_time_by_axis_1e18_per_ohm_m_s": {"a": {"300 K": [0.055, 0.54, 5.0, null], "600 K": [0.051, 0.51, 4.8, null], "900 K": [0.048, 0.48, 4.5, null]}, "c": {"300 K": [0.053, 0.52, 4.9, null], "600 K": [0.05, 0.5, 4.7, null], "900 K": [0.047, 0.47, 4.5, null]}}, "fermi_level_above_the_conduction_band_bottom_eV": {"300 K": [-0.06, 0.01, 0.14, null], "600 K": [-0.17, -0.04, 0.13, null], "900 K": [-0.31, -0.12, 0.1, null]}, "conductivity_mass_in_electron_masses": {"300 K": [0.52, 0.53, 0.57, null], "600 K": [0.55, 0.56, 0.59, null], "900 K": [0.59, 0.59, 0.63, null]}, "seebeck_mass_in_electron_masses": {"300 K": [0.5, 0.51, 0.52, null], "600 K": [0.51, 0.51, 0.52, null], "900 K": [0.52, 0.52, 0.52, null]}, "highest_power_factor_over_relaxation_time_1e10_W_per_m_K2_s": {"300 K": 2.9, "600 K": 7.7, "900 K": 13}, "doping_at_that_power_factor_per_cm3": {"300 K": 3e+19, "600 K": 8e+19, "900 K": 1e+20}, "seebeck_coefficient_at_that_power_factor_microvolt_per_K": {"300 K": -137, "600 K": -139, "900 K": -150}, "gap_of_these_bands_eV": 5.0}, "structure": {"cell": {"a": 8.486, "c": 5.294}, "sites": [["Ba", "3e", 0.438, 0, 0], ["Zn", "3f", 0.7657, 0, 0.5], ["P", "2d", "1/3", "2/3", 0.535], ["Te", "1a", 0, 0, 0], ["O", "2d", "1/3", "2/3", 0.2463], ["O", "6g", 0.0982, 0.2164, 0.207], ["O", "6g", 0.1879, 0.7069, 0.645]], "relaxed_in": "r²SCAN", "starting_structure": "a measured one from the Crystallography Open Database"}, "ground_state": {"method": "r²SCAN", "program": "dft", "energy_above_hull_meV_per_atom": 0, "magnetic_order": "none"}, "notes_on_the_results": {"notes": ["The bands are r²SCAN's, corrected by a fit to HSE06's own levels at 36 k-points. Near the edges the fit misses a point that is left out of it by about 3 meV, on average.", "The bands have a gap of 5.00 eV, against a gap of 3.74 eV in r²SCAN with spin–orbit coupling.", "Within 0.3 eV of their bottom, the conduction bands have minima at Γ (one valley).", "A null Seebeck coefficient at one doping is where the Fermi level would lie over 0.5 eV beyond the gap, which wasn't calculated."], "on_the_method": {"known_error": "In our only tests with gaps over 1 eV in r²SCAN, on three oxides and TiCoSb, whose gaps reach 2.2 eV, it fell short of all 14 measured coefficients, typically by a third."}}, "run_times": {"this_property": ["r²SCAN+SOC single point with band energies, 4 runs (23 atoms, 36 k-points): from 22 s (bands at 3 k-points) to 76 s (bands at 60 k-points) on 16 vCPUs (AMD EPYC), summing to 2.8 min.", "Gaussian-process model of a hybrid's correction to the bands, 3 runs: 1 s each on 4 vCPUs (AMD EPYC), summing to 3 s.", "HSE06+SOC single point with band energies, 4 runs (23 atoms, 16 k-points, light settings): from 3.2 min (bands at 6 k-points) to 4.9 min (bands at 9 k-points) on 32 vCPUs (AMD EPYC), summing to 16 min.", "BoltzTraP2, band interpolation and Boltzmann transport (23 atoms, 26 bands, 42 irreducible k-points): 6 s on 4 vCPUs (AMD EPYC).", "BoltzTraP2, band interpolation and search for valleys (23 atoms, 26 bands, 42 irreducible k-points): 2 s on 4 vCPUs (AMD EPYC).", "Together these used 9.3 vCPU-hours."]}}